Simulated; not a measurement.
{"formula": "Fe5Pt6Ge", "space_group": "Immm", "property": "magnetic moments under pressure", "method": {"name": "r²SCAN, from cells of slightly less and more volume with the shape and atoms relaxed, at 0 K", "program": "dft", "known_error": "In our tests of r²SCAN on three strongly magnetic metals, the net moment's fall with pressure was within 12% of the measured one in two of them, but three times too small in YFe₂, and in 29 crystals whose d ln m/d ln V was 1 or more, another meta-GGA found no magnetic order in half, and typically differed by a factor of two in the rest."}, "notes": ["The values leave out spin–orbit coupling.", "The remaining notes are on the crystal's structure and ground state.", "r²SCAN puts the magnetic metals Cr, Fe and Co too low in energy beside many of their compounds, so one that has been made can seem unstable, most of all where that element is among its competing phases.", "r²SCAN can give a metal moments that are too large, or that the real one lacks, and can choose the wrong order."], "structure": {"cell": {"a": 3.889, "b": 7.432, "c": 11.701}, "sites": [["Fe", "2a", 0, 0, 0], ["Fe", "4i", 0, 0, 0.3164], ["Fe", "4j", 0.5, 0, 0.16], ["Pt", "4h", 0, 0.2408, 0.5], ["Pt", "8l", 0, 0.2565, 0.167], ["Ge", "2d", 0.5, 0, 0.5]], "relaxed_in": "r²SCAN", "starting_structure": "a calculated one from the Alexandria database"}, "values": {"log_moment_slope_with_log_volume": 0.34, "hydrostatic_bulk_modulus_GPa": 212}, "ground_state": {"method": "r²SCAN", "program": "dft", "energy_above_hull_meV_per_atom": 36, "magnetic_order": "ferromagnetic"}, "notes_on_the_results": {"notes": ["With 2% less and more volume (steps of 0.02 in ln V), and the shape and atoms relaxed, in the same magnetic order, the pressure changes by +4.47 and −4.03 GPa, which is a bulk modulus of 212 GPa. Each 1% of volume changes a by 0.31%, b by 0.34% and c by 0.35%.", "The integral of the spin density's size, which is 1.61 μB per atom, changes by −0.68% when squeezed and by +0.69% when stretched, so d ln m/d ln V is 0.34. The net moment changes by −0.098 and +0.107 μB per formula unit."]}, "run_times": {"this_property": ["r²SCAN relaxation in a fixed cell, 6 runs (12 atoms, 540 k-points, spin-polarised): from 25 s to 41 s (both of those: 2 steps) on 16 vCPUs, summing to 3.2 min."]}}